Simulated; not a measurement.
{"formula": "Ba2OI2", "space_group": "Ibam", "property": "lattice thermal conductivity", "of": {"temperature_K": 300}, "method": {"name": "the phonons' Boltzmann equation with three-phonon, four-phonon and isotope scattering, and wave-like tunnelling between branches, on forces from r²SCAN+rVV10", "program": "The DFT code, phono3py 4.13 and FourPhonon 1.3, with our own scripts for the force constants", "known_error": "In our test of r²SCAN near 300 K on 44 crystals that are bonded in three dimensions, it lay typically 13% above single crystals' measured values and 50% above polycrystals', and one in ten was off by a factor of 2."}, "notes": ["The crystal is taken as perfectly ordered, and any mixing of its elements on one kind of site, as in a solid solution, would usually lower the conductivity, and greatly if their masses differ widely.", "The conductivity is a mean over directions, for the perfect lattice as it is at 0 K, whether or not that survives to this temperature.", "The force constants were fitted to the forces in 128 randomly displaced supercells, with Born charges found by perturbation theory with r²SCAN.", "The strongest bonds set the cubic forces' share, which says little of a loosely held atom.", "The carriers' medians are weighted by the heat that each mode carries, and that of the free path needn't be the product of the other two. These medians follow whichever modes still carry the heat, so more scattering can raise them.", "The carriers' speed along a direction is only its part that way, and the figures that name no direction are of the mean.", "Branches are counted from the lowest at each wavevector.", "The phonons' mesh has 990 wavevectors, and a listed mode's share of the heat is that of all its equivalent wavevectors together. The modes nearest Γ also stand for the longer waves that the mesh misses, so their shares, and those of the lowest frequencies, depend on the mesh.", "Tunnelling between branches is in the conductivity, and is left out of the shares of the heat and of the medians.", "Wavevectors q are in the reciprocal axes of the conventional cell. After ≡ comes the shortest equivalent one.", "The values leave out spin–orbit coupling.", "The remaining notes are on the crystal's structure and ground state.", "The gap in r²SCAN+rVV10 is typically 20 to 30% too narrow, by our tests.", "With spin–orbit coupling a gap in r²SCAN+rVV10 is usually too narrow, so it needn't be nearer the real one than the gap without."], "structure": {"cell": {"a": 7.445, "b": 14.012, "c": 6.794}, "sites": [["Ba", "8j", 0.174, 0.094, 0], ["O", "4a", 0, 0, 0.25], ["I", "8j", 0.1607, 0.3499, 0]], "relaxed_in": "r²SCAN+rVV10", "starting_structure": "a calculated one from the Materials Project"}, "values": {"conductivity_W_per_m_K": 1.0, "conductivity_by_axis_W_per_m_K": {"a": 0.68, "b": 0.66, "c": 1.7}, "isotopically_pure_conductivity_W_per_m_K": 1.0, "conductivity_in_100_nm_grains_W_per_m_K": 0.85, "conductivity_by_axis_within_one_100_nm_grain_W_per_m_K": {"a": 0.55, "b": 0.56, "c": 1.4}, "frequency_below_which_heat_is_carried_in_100_nm_grains_cm-1": {"50%": 39, "90%": 255}, "percent_of_heat_by_the_lowest_three_branches_in_100_nm_grains": 54, "lattice_thermal_diffusivity_mm2_per_s": 0.89, "isochoric_heat_capacity_MJ_per_m3_K": 1.12, "heat_carriers": {"median_free_path_nm": 7.8, "median_speed_km_per_s": 1.5, "median_lifetime_ps": 5.2, "percent_of_heat_capacity_that_carries_half_the_heat": 2.6}, "heat_carriers_along_the_best_direction": {"median_speed_km_per_s": 1.4, "median_lifetime_ps": 4.6, "percent_of_heat_capacity_that_carries_half_the_heat": 2.7}, "heat_carriers_along_the_worst_direction": {"median_speed_km_per_s": 1.0, "median_lifetime_ps": 5.5, "percent_of_heat_capacity_that_carries_half_the_heat": 0.93}, "frequency_below_which_heat_is_carried_cm-1": {"50%": 33, "90%": 124}, "percent_of_heat_by_frequency_cm-1": {"0 to 50": 65, "50 to 100": 20, "100 to 150": 6, "150 to 200": 0, "200 to 250": 0, "250 to 300": 1, "300 to 350": 4, "over 350": 3}, "percent_of_heat_by_branch": {"1": 18, "2": 20, "3": 22, "4": 3, "5": 2, "6": 2, "7 to 30": 33}, "modes_that_carry_the_most_heat": [{"branch": 3, "at": "q = (0, 1/5, 1/11)", "equivalent_wavevectors": 4, "frequency_cm-1": 18, "speed_km_per_s": 2.9, "lifetime_ps": 31, "percent_of_heat": 2.1}, {"branch": 3, "at": "q = (1/9, 1/5, 1/11)", "equivalent_wavevectors": 8, "frequency_cm-1": 23, "speed_km_per_s": 2.8, "lifetime_ps": 16, "percent_of_heat": 1.9}, {"branch": 3, "at": "q = (0, 0, 1/11)", "equivalent_wavevectors": 2, "frequency_cm-1": 16, "speed_km_per_s": 3.5, "lifetime_ps": 27, "percent_of_heat": 1.5}, {"branch": 3, "at": "q = (1/9, 0, 1/11)", "equivalent_wavevectors": 4, "frequency_cm-1": 21, "speed_km_per_s": 3.2, "lifetime_ps": 16, "percent_of_heat": 1.4}, {"branch": 2, "at": "q = (1/9, 1/5, 0)", "equivalent_wavevectors": 4, "frequency_cm-1": 10, "speed_km_per_s": 1.6, "lifetime_ps": 57, "percent_of_heat": 1.3}, {"branch": 2, "at": "q = (1/9, 0, 0)", "equivalent_wavevectors": 2, "frequency_cm-1": 9, "speed_km_per_s": 1.8, "lifetime_ps": 71, "percent_of_heat": 1.2}, {"branch": 2, "at": "q = (0, 0, 1/11)", "equivalent_wavevectors": 2, "frequency_cm-1": 8, "speed_km_per_s": 1.8, "lifetime_ps": 84, "percent_of_heat": 1.2}, {"branch": 1, "at": "q = (0, 1/5, 0)", "equivalent_wavevectors": 2, "frequency_cm-1": 5, "speed_km_per_s": 1.0, "lifetime_ps": 210, "percent_of_heat": 1.1}], "heat_capacity_weighted_anharmonic_linewidth_percent_of_frequency": 3.4, "cubic_forces_at_classical_thermal_displacements_percent_of_harmonic": 21, "four_phonon_percent_of_heat_carrying_phonons_scattering": 12, "tunnelling_percent_of_conductivity": 12}, "ground_state": {"method": "r²SCAN+rVV10", "program": "dft", "energy_above_hull_meV_per_atom": 0, "magnetic_order": "none"}, "notes_on_the_results": {"notes": ["The conductivity would be 13% higher without four-phonon scattering, and unchanged in the relaxation-time approximation.", "Our own correction for the longest sound waves, which phono3py's mesh samples poorly, gives 7% of the conductivity.", "The grains' walls are taken to scatter every phonon. The conductivity in grains includes 0.12 W/(m K) of tunnelling, which was calculated again with the walls' scattering added to the modes' widths. The values by axis within one grain include tunnelling.", "Tunnelling isn't calculated again for the mean values without four-phonon scattering and with one isotope of each element, but is held at 0.12 W/(m K).", "By the fitted force constants, the lowest optical mode at Γ is 52 cm⁻¹, with 88% of its kinetic energy on Ba and 12% on I; and the lowest mode of the waves that double the cell, at the zone-boundary point q = (0, 0, 1) ≡ (0, 1, 0), is 17 cm⁻¹, moving the atoms mostly along a, with 62% of its kinetic energy on Ba and 35% on I. Under 40 cm⁻¹ the fit can be off by tens of cm⁻¹, and can hide a weak instability. A mode can be low because its atoms are heavy, so these shares needn't show which atom is held most loosely.", "A separate calculation of its harmonic spectrum, by frozen waves, found no imaginary mode at its own wavevectors."]}, "run_times": {"this_property": ["Drawing of randomly displaced supercells: 2 s on 4 vCPUs (Intel Xeon).", "r²SCAN+rVV10 single point, 90 runs: from 8 s (50 atoms, 2 k-points) to 17 s (50 atoms, 4 k-points) on 16 vCPUs (AMD EPYC), summing to 18 min.", "r²SCAN+rVV10 single point, 42 runs: from 13 s (30 atoms, 2 k-points) to 29 s (30 atoms, 4 k-points) on 4 vCPUs (AMD EPYC), summing to 14 min.", "r²SCAN DFPT permittivity and Born charges with their ground state (10 atoms, 32 k-points, further k-points of its own for the field's response): 14 s on 16 vCPUs (AMD EPYC).", "phono3py and FourPhonon, phonon Boltzmann transport with three-phonon scattering and randomly sampled four-phonon processes, after a fit of force constants to given forces (10 atoms, 990 three-phonon q-points): 3.6 min on 16 vCPUs (AMD EPYC).", "Together these used 6.7 vCPU-hours."]}}